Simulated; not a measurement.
{"material": "amorphous Ge₂₂As₁₁Si₇Se₆₀", "family": "infrared chalcogenide glasses", "design": {"base": "Se", "second": "Ge", "second_percent": 22, "third": "As", "third_percent": 11, "fourth": "Si", "fourth_percent": 7}, "nominal_atomic_percent": {"As": 11.0, "Ge": 22.0, "Se": 60.0, "Si": 7.0}, "method": "One cell of this glass, which learned potentials quenched from the melt and DFT then relaxed. One cell's values scatter about the glass's. The melts were cooled under a load, which was chosen to bring six trial glasses near their measured densities. So fast a quench leaves more disorder than a real glass has, and the composition may really crystallise or unmix. VASP then calculated the cells in r²SCAN+rVV10 at one k-point, without spin. A cell counts as relaxed if no force is over 0.15 eV/Å. A learned potential proposes how the ions follow a strain or a field, and directions in which it slides are pinned. That can leave one cell's modulus a fifth too high. The moduli are Voigt's averages, an upper bound. Neighbours are counted within 0.4 Å of the sum of their covalent radii but not across four-membered rings, and their means are over the atoms. The mean bond length averages each kind of bond's median. The formation energy is from the elements' crystals and molecules, whose runs had their own cutoff and k-meshes, with no correction. The electrons' responses are plain r²SCAN's. The spectrum is of independent electrons on a finer mesh, with the empty bands raised by HSE06's shift. Tauc's line is fitted where α is 100,000 to 400,000 per cm. The index is at 1550 nm, from that spectrum alone. The index leaves out the defects' absorption, below the Tauc gap or under 0.25 eV in r²SCAN. A nearly gapless cell's index can be a fifth from the others'.", "check_against_measurements": {"summary": "Against measurements on chalcogenide films and glasses, this method's mean error, and its root-mean-square error in a change, were: density 3% low and 4% (32 cases, and 1 with no value); Young's modulus 14% low and 20% (32 cases); index 7% high and 11% (18 cases); dielectric constant κ 4% high and 24% (8 cases, and 2 with no value); Tauc gap 22% low and 29% (27 cases). Over amorphous materials of all sorts, they were 1% high and 2% for 50 bond lengths, and 1% high and 13% for 53 coordination numbers. Between like materials the Tauc gap did no better than predicting no change. There were too few cases to judge dielectric constant κ. No formation energy or thermal conductivity was compared.", "properties": {"density": {"bar": "met", "least_change_taken_as_resolved": "10%"}, "Young's modulus": {"bar": "missed, with an error in a change of 20%, against a bar of 13% and 44% for predicting no change", "least_change_taken_as_resolved": "22%"}, "refractive index": {"bar": "missed, with an error in a change of 11%, against a bar of 3.5% and 22% for predicting no change", "least_change_taken_as_resolved": "13%"}, "mean bond length": {"bar": "missed, with an error in a change of 2.7% among films, against a bar of 2% and 22% for predicting no change", "least_change_taken_as_resolved": "4%"}, "mean coordination number": {"bar": "missed, with an error in a change of 13% (15% among films), against a bar of 10% and 69% for predicting no change", "least_change_taken_as_resolved": "17%"}}, "failed": {"Tauc gap, between like materials": "an error in a change of 29%, against a bar of 9% and 24% for predicting no change"}}, "atoms_in_the_cell": {"As": 10, "Ge": 22, "Se": 59, "Si": 7}, "density_g_per_cm3": 4.13, "youngs_modulus_gpa": 19.416, "mean_coordination": 2.694, "mean_bond_length_angstrom": 2.377, "formation_energy_ev_per_atom": -0.21, "static_dielectric_constant": 8.821, "refractive_index": 2.536, "tauc_gap_ev": 1.609, "bulk_modulus_gpa": 14.68, "shear_modulus_gpa": 7.587, "electronic_dielectric_constant": 6.194, "hse06_gap_between_levels_at_gamma_ev": 1.562, "failures": [], "structure_from_the_learned_potential": {"cubic_cell_side_angstrom": 14.182, "positions_angstrom": {"As": [[12.872, 4.117, 1.29], [0.974, 3.799, 11.88], [12.787, 9.111, 10.023], [0.826, 6.644, 8.304], [9.587, 3.15, 5.694], [1.937, 1.323, 2.598], [13.99, 5.145, 6.559], [3.804, 8.156, 2.914], [8.508, 1.544, 4.113], [12.453, 2.615, 3.239]], "Ge": [[10.616, 0.994, 2.931], [5.051, 5.331, 2.436], [0.35, 2.849, 14.135], [3.52, 13.638, 13.29], [9.136, 8.845, 6.014], [6.776, 11.002, 7.904], [3.365, 12.239, 2.993], [5.194, 1.273, 11.395], [6.031, 7.383, 12.844], [12.937, 7.764, 3.558], [1.647, 13.931, 0.767], [6.781, 2.622, 9.007], [10.106, 9.463, 2.54], [0.266, 6.934, 12.399], [5.455, 4.195, 5.681], [8.112, 5.789, 7.785], [5.74, 8.501, 9.45], [9.693, 12.223, 4.616], [12.368, 11.249, 11.144], [1.999, 0.727, 6.708], [1.571, 3.778, 7.499], [11.743, 8.832, 13.562]], "Se": [[12.801, 8.037, 6.1], [6.174, 7.275, 2.979], [8.291, 13.859, 5.612], [11.183, 8.004, 11.392], [4.009, 0.349, 3.291], [12.134, 4.181, 7.835], [4.338, 7.733, 11.278], [2.77, 2.723, 5.714], [11.02, 4.33, 4.146], [9.696, 7.653, 4.023], [11.476, 3.688, 13.552], [1.32, 11.848, 1.859], [12.358, 11.123, 13.511], [11.948, 1.755, 10.603], [0.772, 8.86, 11.11], [12.329, 10.065, 2.782], [4.43, 10.061, 8.324], [3.161, 8.524, 0.579], [13.323, 5.234, 11.186], [11.859, 0.243, 7.457], [6.883, 9.286, 6.039], [8.145, 2.778, 12.593], [3.327, 13.321, 7.795], [5.213, 3.526, 10.589], [6.911, 0.434, 9.957], [0.819, 1.748, 8.691], [5.885, 6.345, 8.28], [6.115, 2.083, 6.818], [10.456, 10.811, 6.371], [3.71, 11.013, 4.994], [8.65, 4.473, 1.445], [13.95, 12.818, 10.301], [5.333, 5.228, 14.038], [7.696, 9.608, 9.872], [7.972, 5.0, 5.474], [2.825, 5.954, 2.827], [8.801, 3.929, 9.127], [2.551, 2.955, 0.944], [2.554, 5.116, 9.144], [5.593, 0.605, 13.643], [8.039, 6.36, 12.108], [1.028, 9.009, 3.62], [2.155, 5.623, 12.947], [9.893, 7.33, 7.785], [13.497, 7.514, 0.285], [6.654, 9.378, 13.872], [5.641, 3.254, 3.297], [9.741, 8.313, 0.496], [8.529, 11.194, 2.827], [2.956, 0.505, 11.233], [11.657, 13.226, 3.726], [5.29, 11.48, 1.818], [13.847, 0.53, 13.937], [9.758, 0.595, 0.74], [0.778, 13.554, 5.261], [10.39, 12.374, 10.338], [2.293, 7.301, 6.52], [0.706, 10.577, 7.296], [3.696, 11.38, 12.487]], "Si": [[9.579, 2.771, 0.187], [0.713, 8.796, 5.83], [7.581, 4.714, 13.625], [4.551, 10.241, 0.074], [2.151, 12.009, 6.314], [12.671, 2.098, 8.475], [11.991, 13.815, 9.685]]}}, "structure_relaxed_by_dft": {"cubic_cell_side_angstrom": 14.254, "positions_angstrom": {"As": [[12.886, 4.155, 1.293], [0.976, 3.806, 11.978], [12.9, 9.169, 10.122], [0.867, 6.717, 8.393], [9.557, 3.122, 5.691], [1.925, 1.331, 2.656], [14.065, 5.237, 6.651], [3.856, 8.211, 2.915], [8.493, 1.489, 4.099], [12.499, 2.626, 3.256]], "Ge": [[10.657, 0.99, 2.998], [5.057, 5.35, 2.389], [0.334, 2.9, 14.241], [3.536, 13.809, 13.406], [9.194, 8.86, 6.006], [6.875, 10.979, 7.955], [3.375, 12.297, 2.977], [5.23, 1.322, 11.429], [6.011, 7.397, 12.897], [13.077, 7.782, 3.532], [1.64, 14.045, 0.792], [6.795, 2.694, 9.0], [10.188, 9.494, 2.567], [0.27, 6.966, 12.487], [5.488, 4.241, 5.666], [8.148, 5.833, 7.79], [5.766, 8.501, 9.509], [9.794, 12.272, 4.67], [12.457, 11.324, 11.219], [1.983, 0.72, 6.761], [1.556, 3.796, 7.589], [11.812, 8.905, 13.657]], "Se": [[12.91, 8.043, 6.101], [6.202, 7.284, 2.947], [8.401, 13.921, 5.672], [11.288, 8.063, 11.475], [4.033, 0.332, 3.229], [12.185, 4.192, 7.848], [4.328, 7.726, 11.309], [2.768, 2.722, 5.805], [11.048, 4.33, 4.18], [9.772, 7.662, 4.019], [11.53, 3.665, 13.605], [1.336, 11.919, 1.829], [12.433, 11.192, 13.59], [11.946, 1.75, 10.636], [0.807, 8.92, 11.233], [12.416, 10.083, 2.819], [4.503, 10.099, 8.372], [3.158, 8.584, 0.587], [13.429, 5.273, 11.235], [11.937, 0.232, 7.496], [6.937, 9.276, 6.058], [8.206, 2.817, 12.641], [3.309, 13.378, 7.849], [5.226, 3.573, 10.601], [6.955, 0.515, 9.965], [0.793, 1.758, 8.735], [5.912, 6.35, 8.308], [6.139, 2.112, 6.822], [10.515, 10.831, 6.423], [3.701, 11.074, 4.998], [8.688, 4.527, 1.43], [14.026, 12.904, 10.366], [5.346, 5.218, 14.064], [7.748, 9.572, 9.948], [8.001, 5.02, 5.466], [2.842, 6.007, 2.828], [8.839, 3.97, 9.119], [2.535, 2.989, 1.008], [2.582, 5.155, 9.207], [5.629, 0.7, 13.701], [8.038, 6.404, 12.17], [1.074, 9.084, 3.638], [2.146, 5.647, 13.062], [9.951, 7.351, 7.775], [13.532, 7.529, 0.294], [6.633, 9.42, 13.879], [5.631, 3.284, 3.286], [9.779, 8.426, 0.483], [8.622, 11.235, 2.892], [2.988, 0.547, 11.305], [11.742, 13.304, 3.761], [5.314, 11.427, 1.898], [13.918, 0.577, 14.013], [9.742, 0.639, 0.807], [0.786, 13.606, 5.293], [10.475, 12.398, 10.364], [2.289, 7.258, 6.518], [0.778, 10.574, 7.348], [3.712, 11.536, 12.615]], "Si": [[9.614, 2.804, 0.19], [0.758, 8.818, 5.841], [7.618, 4.749, 13.681], [4.551, 10.308, 0.082], [2.158, 12.058, 6.343], [12.701, 2.111, 8.525], [12.054, 13.878, 9.724]]}}, "run_times": ["melt and quench on a learned NEP in LAMMPS, and an anneal on PET-MAD-S 1.6, 6 runs (98 to 102 atoms): 1,086 to 1,148 s each on 4 vCPUs (AMD EPYC).", "r²SCAN+rVV10 relaxation in VASP, 6 runs (98 to 102 atoms): 274 to 1,405 s each on 16 vCPUs (AMD EPYC, Intel Xeon).", "r²SCAN response to a field in VASP, 4 runs (98 to 102 atoms): 2,066 to 3,154 s each on 16 vCPUs (AMD EPYC).", "r²SCAN+rVV10 force constants in VASP, 4 runs (98 to 102 atoms): 521 to 722 s each on 16 vCPUs (AMD EPYC).", "r²SCAN+rVV10 elastic constants in VASP, 6 runs (98 to 102 atoms): 720 to 1,209 s each on 16 vCPUs (AMD EPYC, Intel Xeon).", "HSE06 levels in VASP, 4 runs (98 to 102 atoms): 195 to 225 s each on 16 vCPUs (AMD EPYC).", "r²SCAN optical spectrum in VASP, 4 runs (98 to 102 atoms): 500 to 661 s each on 16 vCPUs (AMD EPYC)."]}